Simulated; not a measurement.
{"formula": "SrAu2Ga2", "space_group": "P4/nmm", "property": "Mössbauer parameters", "of": {"nucleus": "197Au"}, "method": {"name": "r²SCAN", "program": "dft", "known_error": "Those of linear gold(I) were 11 to 38% too small, and those of square-planar gold(III) up to 1.9 mm/s off, most of all where the measured one is near zero."}, "notes": ["Spin–orbit coupling is left out, which can move the gradients at and beside Au. In our tests it moved some heavy elements' by next to nothing, and Bi's in Bi₂Se₃ by over half.", "The line was fitted to shifts from −1.47 to +2.45 mm/s, so one outside that range may be further off."], "values": {"sites": {"Au1": {"isomer_shift_mm_per_s": null, "quadrupole_splitting_mm_per_s": 0.7, "Vzz_1e21_V_per_m2": 6.6, "asymmetry": 0, "Vzz_axis": "along c"}, "Au2": {"isomer_shift_mm_per_s": null, "quadrupole_splitting_mm_per_s": null}}}, "structure": {"origin_choice": 2, "cell": {"a": 4.512, "c": 10.5}, "sites": [["Sr", "2c", 0.25, 0.25, 0.2509], ["Au", "2a", 0.75, 0.25, 0], ["Au", "2c", 0.25, 0.25, 0.6286], ["Ga", "2b", 0.75, 0.25, 0.5], ["Ga", "2c", 0.25, 0.25, 0.8742]], "relaxed_in": "r²SCAN", "starting_structure": "a calculated one from the Materials Project"}, "ground_state": {"method": "r²SCAN", "program": "dft", "energy_above_hull_meV_per_atom": 0, "magnetic_order": "none"}, "notes_on_the_results": {"notes": ["The parameters are for atoms at rest. Velocities are for the γ ray of 77.3 keV. The splitting has the sign of eQVzz, for the ground level's tabulated quadrupole moment Q of +547 mb (Stone, IAEA, INDC(NDS)-0833, 2021). A site's number counts its element's sites in the structure's order.", "At Au1 the isomer shift comes out as +3.76 mm/s.", "At Au2 the isomer shift comes out as +4.73 mm/s.", "At Au2 the calculation gives a quadrupole splitting of −0.01 mm/s, from Vzz = −0.054 along c (towards a neighbouring Ga) and η = 0 (a coarser mesh of k-points changes it by 0.04 mm/s), with Vzz in 10²¹ V/m². The mesh changes the quadrupole splitting by more than its size, so it isn't given as a value.", "By Löwdin's projections in the DFT code, Au1's d orbitals hold 9.61 electrons, and dxy + dx²−y² − (dxz + dyz)/2 − dz² is 0.00, with z along the axis of Vzz; Au2's d orbitals hold 9.55 electrons, and dxy + dx²−y² − (dxz + dyz)/2 − dz² is −0.02, with z along the axis of Vzz. These counts move charge from anions to cations, so they compare only between sites with like neighbours, and to about 0.03 electron. A positive imbalance makes Vzz more positive, but uneven p orbitals, which aren't counted, often outweigh it.", "The isomer shift is against a source in Pt, from the density at the nucleus by a straight line that is fitted to the measured shifts of 12 sites. It misses those by nearly a fifth of their range, so the shift isn't given as a value."]}, "run_times": {"this_property": ["r²SCAN single point with electric field gradients (10 atoms, 1,960 k-points): 2.0 min on 4 vCPUs (Intel Xeon).", "r²SCAN single point with electric field gradients on a coarser k-mesh as a check (10 atoms, 864 k-points): 32 s on 4 vCPUs (Intel Xeon).", "r²SCAN single point (10 atoms, 432 k-points): 27 s on 4 vCPUs (AMD EPYC).", "Together these used 12 vCPU-minutes."]}}